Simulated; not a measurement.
{"formula": "YClF2", "space_group": "Cmcm", "property": "spin–orbit splittings at the band edges", "method": {"name": "r²SCAN with spin–orbit coupling", "program": "dft", "known_error": "In our tests on 11 semiconductors with no atom heavier than tellurium, r²SCAN's split-off energies were typically 5% under the measured ones (in Carrier and Wei, arXiv:cond-mat/0403409), while its gaps are usually too narrow, and its spin splittings have had only one test against measurement (Sakano et al., arXiv:1205.3005)."}, "notes": ["The bands, and so the gap, were made self-consistent with spin–orbit coupling, with no atom moved.", "The crystal has an inversion, which with time reversal keeps every level twofold, so no band's spins are split.", "Coordinates of k are in the reciprocal axes of the conventional cell.", "The remaining notes are on the crystal's structure and ground state.", "The gap of a halide in r²SCAN is typically 25 to 35% too narrow, by our tests."], "values": {"r²SCAN_gap_without_the_coupling_eV": 5.58, "r²SCAN_gap_with_the_coupling_eV": 5.58, "valence_top_at": "near k = (0.33, 0, 0)", "conduction_bottom_at": "zone-boundary point k = (0, 1, 0)", "valence_spin_splitting_meV": 0, "valence_spin_splitting_coefficient_α_eV_Å": 0, "conduction_spin_splitting_meV": 0, "conduction_spin_splitting_coefficient_α_eV_Å": 0}, "structure": {"cell": {"a": 3.724, "b": 9.858, "c": 6.859}, "sites": [["Y", "4c", 0, 0.2391, 0.25], ["Cl", "4c", 0, 0.9544, 0.25], ["F", "8f", 0, 0.319, 0.5675]], "relaxed_in": "r²SCAN", "starting_structure": "a calculated one, made by putting other elements into a structure from the Materials Project or the Crystallography Open Database and relaxing it with the learned potential PET-OMat"}, "ground_state": {"method": "r²SCAN", "program": "dft", "energy_above_hull_meV_per_atom": 6, "magnetic_order": "none"}, "notes_on_the_results": {"notes": ["Without the coupling, neither edge is a threefold level that lies clear of the other bands, so no split-off energy is given."]}, "run_times": {"this_property": ["r²SCAN+SOC single point with band energies (8 atoms, 72 k-points, with a search for the band edges over many further k-points): 10 s on 16 vCPUs (Intel Xeon)."]}}